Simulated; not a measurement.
{"formula": "Pm3DyO6", "space_group": "R-3", "property": "relaxed structure and formation energy", "method": {"name": "r²SCAN", "program": "our DFT code", "known_error": "On compounds of trivalent lanthanides with 4f in the core in our tests, it missed measured volumes by 1.5% and five formation enthalpies by 0.1 eV per atom on average. Its competing phases and elements may have used any of our builds. Put on one zero, their energies agreed within 0.13 meV per atom in nine of ten, but about one magnetic run in fifty ended in another state."}, "notes": ["A learned potential took the relaxation's first steps, and DFT finished it. No distortion of lower symmetry was looked for, except any that an order of spins or orbitals brings, so the crystal may be unstable against one.", "The hull is built from a list of measured and predicted phases of these elements, in the same method. Most of those were relaxed by a learned potential and then loosely by DFT, which in a few left the potential's cell as it was.", "The density takes Pm's mass number as 145.", "A label such as Dy1 counts that element's sites, in the structure's order.", "Pm and Dy are calculated as trivalent, with their 4f electrons held in the core, so those moments and levels are left out. Their PAW files are pslibrary's, regenerated with an added f projector that was set by agreement with VASP.", "Holding 4f in the core leaves false steps in formation energy from one lanthanide to the next. In our tests against measurement, and relative to La₂O₃, the sesquioxides in plain r²SCAN are bound too weakly by 0.4 eV for each Pr, 0.25 for Nd and 0.1 for Sm, and too strongly by up to 0.1 for Tb to Er and 0.2 for Tm. Gd's and Lu's, with 4f in the valence, are 0.15 and 0.2 too weak on that scale. The steps are smaller in alloys. The energy above the hull mostly cancels these steps. A frozen 4f shell overstates the lanthanides' contraction. In our r²SCAN tests against measured cells, insulators' volumes were typically 2% too large with Pr or Nd and 1 to 2% too small with Dy to Tm, against 0.5% too large with Y, La or Lu.", "Promethium has no stable isotope, so this crystal is radioactive.", "The gap in r²SCAN is usually too narrow, but the 4f levels that are left out, above all Pr's and Tb's, can really lie inside a wide gap, and make the real one narrower still."], "structure": {"cell": {"a": 9.891, "c": 11.547}, "sites": [["Pm", "18f", 0.0387, 0.2659, 0.2091], ["Dy", "3a", 0, 0, 0], ["Dy", "3b", 0, 0, 0.5], ["O", "18f", 0.0278, 0.1858, 0.8742], ["O", "18f", 0.0274, 0.2148, 0.4047]], "relaxed_in": "r²SCAN", "before_relaxation": {"source": "a calculated one from the Alexandria database", "space_group": "R-3", "cell": {"a": 9.932, "c": 11.613}, "sites": [["Pm", "18f", 0.0388, 0.2659, 0.2095], ["Dy", "3a", 0, 0, 0], ["Dy", "3b", 0, 0, 0.5], ["O", "18f", 0.0277, 0.1859, 0.8738], ["O", "18f", 0.0281, 0.2155, 0.4046]]}}, "values": {"formation_energy_eV_per_atom": -3.732, "energy_above_hull_meV_per_atom": 2, "band_gap_eV": 4.49, "gap_is_direct": true, "least_direct_gap_eV": 4.49, "density_g_per_cm3": 7.06, "volume_Å3_per_atom": 16.3, "magnetic_order_without_4f_moments": "none", "dimensions_of_bonding": 3, "is_polar": false, "nearest_neighbours_Å": {"Dy–O": 2.25, "Pm–O": 2.31}, "neighbours": {"Pm": "6 O at 2.31 to 2.44 Å", "Dy1": "6 O at 2.25 Å [DyO₆ octahedron, angles 83 to 97°]", "Dy2": "6 O at 2.28 Å [DyO₆ octahedron, angles 81 to 99°]", "O1": "1 Dy at 2.25 Å and 3 Pm (1 at 2.34, 1 at 2.38 and 1 at 2.39 Å)", "O2": "1 Dy at 2.28 Å and 3 Pm (1 at 2.31, 1 at 2.42 and 1 at 2.44 Å)"}, "shortest_distances_of_other_pairs_Å": {"Pm–Dy": 3.45, "Pm–Pm": 3.61}, "lowest_mixture_of_other_formulas": [{"formula": "Pm2O3", "space_group": "Ia-3", "share_of_atoms": 0.75, "formation_energy_eV_per_atom": -3.675, "structure_is_from": "the Materials Project"}, {"formula": "Dy2O3", "space_group": "Ia-3", "share_of_atoms": 0.25, "formation_energy_eV_per_atom": -3.911, "structure_is_from": "the Materials Project"}], "energy_above_that_mixture_meV_per_atom": 2}, "notes_on_the_results": {"notes": ["Through its 6 O, Pm shares edges with 4 Pm and 2 Dy, and corners with 4 Pm (Pm–O–Pm 123 to 126°) and 2 Dy. Through its 6 O, each Dy shares edges with 6 Pm, and corners with 6 Pm.", "The formation energy is relative to double hcp Pm, hcp Dy (taken without spin, though weak 5d moments would lower that metal by about 20 meV per atom in r²SCAN with 4f frozen) and O₂ molecules.", "Another structure of this formula, one built by analogy with a form of DyY₃O₆, in space group C2, lies 6 meV per atom above the crystal.", "No moments survive from a start with parallel spins.", "The band gap is direct, at Γ."]}, "run_times": {"relaxation_and_ground_state": ["The learned potential PET-OMat, first guess at the structure, which DFT may not use (20 atoms): 10 s on 4 vCPUs (AMD EPYC).", "Our DFT code, r²SCAN single point (20 atoms, 32 k-points, spin-polarised): 7 s on 4 vCPUs (AMD EPYC).", "Our DFT code, r²SCAN single point (20 atoms, 128 k-points): 4 s on 16 vCPUs (AMD EPYC).", "Our DFT code, r²SCAN relaxation (20 atoms, 32 k-points, 5 steps): 4 s on 16 vCPUs (AMD EPYC).", "Our DFT code, r²SCAN single point with band energies (20 atoms, 32 k-points, bands at 55 k-points): 5 s on 16 vCPUs (AMD EPYC).", "Our DFT code, r²SCAN single point with band energies (20 atoms, 32 k-points, bands at 23 k-points): 8 s on 4 vCPUs (AMD EPYC).", "Together these used 5.1 vCPU-minutes."]}}